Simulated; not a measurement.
{"formula": "K2Ni3S4", "space_group": "Fddd", "property": "Bader charges", "method": {"name": "r²SCAN, with Bader's analysis of the density", "program": "our DFT code", "known_error": "In our tests on over 100 crystals, our DFT code's and VASP's mean charges of an element differed by 0.01 e in the median, and by about 0.3 e at most, in perchlorates, where our DFT code's match a calculation with all the electrons."}, "notes": ["A Bader charge is not an oxidation state: in a salt it's usually smaller, and in an alloy it also counts how the atoms share the space.", "Our own script averages the atoms' charges, and gives any maximum of the density on a bond between two like atoms of a non-metal or metalloid to those atoms."], "values": {"mean_charges_e": {"K": 0.83, "Ni": 0.47, "S": -0.76}, "mean_basin_volumes_Å3": {"K": 21.2, "Ni": 13.7, "S": 26.1}}, "structure": {"origin_choice": 2, "cell": {"a": 5.717, "b": 10.016, "c": 26.219}, "sites": [["K", "16g", 0.125, 0.125, 0.5458], ["Ni", "8a", 0.125, 0.125, 0.125], ["Ni", "16g", 0.125, 0.125, 0.3744], ["S", "32h", 0.121, 0.2912, 0.0699]], "relaxed_in": "r²SCAN", "starting_structure": "a measured one from the Crystallography Open Database"}, "ground_state": {"method": "r²SCAN", "program": "our DFT code", "energy_above_hull_meV_per_atom": 0, "magnetic_order": "none"}, "notes_on_the_results": {"notes": ["The remaining notes are on the crystal's structure and ground state.", "At its size, the gap in r²SCAN is typically 20 to 40% too narrow, by our tests, and can be under half the real one."]}, "run_times": {"this_property": ["Our DFT code, r²SCAN single point with Bader charges (18 atoms, 120 k-points): 44 s on 4 vCPUs (AMD EPYC)."]}}